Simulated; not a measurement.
{"material": "VIr₃ on β-Ga₂O₃(100)", "family": "contacts to zinc oxide and gallium oxide", "design": {"semiconductor": "beta-Ga2O3", "face": "(100)", "contact": "VIr3"}, "name": "VIr₃ on β-Ga₂O₃(100)", "semiconductor": "beta-Ga2O3", "semiconductor_face": "(100)", "contact": "VIr3", "contact_structure": "relaxed from COD 1538096", "contact_space_group": "Pm-3m", "spin": "none, so any magnetic order is left out", "terminating_element": null, "segregated_element": null, "method": "Periodic cells of alternating semiconductor and contact, each with two interfaces and its own orientation of the contact, which takes the strain. The learned potential PET-MAD chose each cell's endings and arrangement. The DFT code then relaxed all but the semiconductor's middle in r²SCAN (PAW, 480 eV). A barrier joins r²SCAN's Fermi level to the bulk's HSE06 band edges through the electrostatic potential in that middle. It and the interface energy are means of the cell's two interfaces. The interface energy is against the bulk semiconductor and the strained contact, whose strain energy is the learned potential's, at the chemical potentials given, which are in the middle of any range that is left free, and against the pure element for any added atoms. That with no reservoir has each cell at the potentials that favour it least, of those that the two crystals allow. A relaxation has settled once its forces are under 0.12 eV/Å and the next step promises under 0.03 eV, or once they are under 0.35 eV/Å and two steps have gained under 0.03 eV.", "check_against_measurements": {"summary": "This method failed its comparison with measurements on such contacts. Against published electron barriers of 28 contacts on ZnO and β-Ga₂O₃, it was 0.57 eV off (root mean square), and 0.28 eV too low on average. The difference between two contacts was 0.75 eV off, which is worse than the 0.25 eV of predicting none, as it makes barriers vary with the metal far more than measured ones do. Compounds and interface energies are unchecked. That comparison came before the search was made to favour stoichiometric faces, and a rerun of most of its cases was still worse than predicting none. The calculated gaps of ZnO and β-Ga₂O₃ are only 2.50 and 4.19 eV, against a measured 3.35 (as quoted in Allen's thesis, University of Canterbury, 2008) and 4.88 (as quoted by Mock et al., Physical Review B 96, 245205, 2017), so hole barriers are probably too low. So these values are this method's, and aren't known to be a real contact's.", "properties": {}}, "notes": ["with one cell, the barrier is that of the arrangement found, and another search could give a different one", "every interface is clean and at 0 K; the search lets the outer 3 to 4 Å of each crystal mix, which for a reactive metal can take up most or all of the contact, as that may be only 11 Å thick", "the search is short and can miss the lowest arrangement, and the barriers have no image lowering or band bending", "the k-mesh is shifted to leave out the zone's centre, so states at a band's very edge aren't sampled; a negative barrier means that the Fermi level lies in the band, and its size is rough", "in choosing the cells, any more or less O than a stoichiometric face has was priced at whichever end of the semiconductor's range of chemical potentials favours it least"], "caution": "Some of these results are doubtful; see the notes after them.", "electron_barrier_eV": 1.05, "hole_barrier_eV": 3.14, "hse06_band_gap_eV": 4.19, "interface_energy_J_per_m2": 2.74, "interface_energy_with_no_reservoir_J_per_m2": 3.39, "values_are": "means over the cells", "cells_without_a_result": 0, "barrier_standard_error_eV": 0.27, "barrier_standard_error_is": "from the 0.27 eV by which such a contact's cells usually scatter", "chemical_potentials_against_the_elements_eV": {"Ga": -2.61, "O": -1.74, "V": -1.07, "Ir": -0.36}, "cells": [{"contact_face": "(100)", "contact_strains_percent": [0.9, -3.6], "area_angstrom2": 70.6, "formula": "Ga62Ir47O93V21", "electron_barrier_eV": 1.05, "hole_barrier_eV": 3.14, "interface_energy_J_per_m2": 2.74, "rough_electron_barriers_at_the_semiconductors_upper_and_lower_faces_from_the_field_in_its_middle_eV": [0.98, 1.12], "k_mesh": [4, 4, 1], "largest_force_eV_per_angstrom": 0.117, "relaxation_settled": true, "thickest_mixed_layer_angstrom": 0.2, "contact_atoms": 68, "contact_atoms_over_3.6_angstrom_from_the_semiconductors": 45, "structure_from_the_learned_potential": {"lattice_angstrom": [[6.077, 5.808, 0.0], [-6.077, 5.808, 0.0], [2.106, -3.14, 36.913]], "species": ["Ir", "Ir", "Ir", "Ir", "Ir", "Ir", "Ir", "Ir", "Ir", "Ir", "V", "V", "V", "V", "V", "Ir", "Ir", "O", "O", "O", "O", "O", "O", "O", "Ga", "Ga", "Ga", "Ga", "Ga", "Ga", "Ga", "Ga", "O", "O", "O", "O", "O", "O", "O", "O", "O", "Ga", "Ga", "Ga", "Ga", "Ga", "Ga", "Ga", "Ga", "O", "O", "O", "O", "O", "O", "O", "O", "O", "O", "O", "O", "O", "O", "O", "O", "Ga", "Ga", "Ga", "Ga", "Ga", "Ga", "Ga", "Ga", "O", "O", "O", "O", "O", "O", "O", "O", "Ga", "Ga", "Ga", "Ga", "Ga", "Ga", "Ga", "Ga", "O", "O", "O", "O", "O", "O", "O", "O", "O", "O", "O", "O", "O", "O", "O", "O", "Ga", "Ga", "Ga", "Ga", "Ga", "Ga", "Ga", "Ga", "O", "O", "O", "O", "O", "O", "O", "O", "Ga", "Ga", "Ga", "Ga", "Ga", "Ga", "Ga", "Ga", "O", "O", "O", "O", "O", "O", "O", "O", "O", "O", "O", "O", "O", "O", "O", "O", "Ga", "Ga", "Ga", "Ga", "Ga", "Ga", "Ga", "Ga", "O", "O", "O", "O", "O", "O", "O", "O", "Ga", "Ga", "Ga", "Ga", "Ga", "Ga", "O", "O", "V", "O", "O", "O", "Ir", "Ir", "V", "Ir", "Ir", "V", "Ir", "V", "V", "V", "Ir", "Ir", "Ir", "Ir", "Ir", "Ir", "Ir", "Ir", "Ir", "Ir", "V", "V", "V", "V", "V", "Ir", "Ir", "Ir", "Ir", "Ir", "Ir", "Ir", "Ir", "Ir", "Ir", "Ir", "Ir", "Ir", "Ir", "Ir", "V", "V", "V", "V", "V", "Ir", "Ir", "Ir", "Ir", "Ir"], "cartesian_positions_angstrom": [[-2.912, 7.853, -14.689], [4.381, 5.464, -14.676], [0.703, 6.62, -14.662], [-4.157, 4.262, -14.654], [0.736, 0.849, -14.623], [1.948, 4.32, -14.596], [-0.493, 8.919, -14.615], [-1.712, 5.467, -14.589], [3.16, 7.782, -14.553], [-0.495, 3.146, -14.539], [-3.532, 6.058, -13.104], [0.179, 4.9, -13.025], [-1.138, 1.394, -13.012], [1.353, 8.147, -12.99], [3.75, 3.891, -12.91], [0.036, 10.648, -12.663], [-1.388, 7.343, -12.411], [-4.244, 5.398, -11.674], [0.784, 4.604, -11.327], [3.212, 4.348, -11.282], [1.839, 7.442, -11.25], [-1.475, 1.655, -11.149], [-1.649, 4.107, -10.869], [1.356, 1.865, -10.782], [-0.023, 8.866, -10.758], [-2.976, 8.26, -10.693], [-0.08, 3.023, -10.581], [-2.988, 2.911, -10.476], [4.647, 5.646, -10.381], [-1.434, 5.911, -10.306], [1.6, 5.83, -10.14], [-4.563, 5.807, -9.87], [1.55, 9.661, -9.932], [3.15, 5.801, -9.187], [0.054, 5.873, -9.124], [-2.913, 6.027, -9.078], [-0.121, 0.091, -9.046], [-0.254, 8.526, -8.908], [3.017, 2.973, -8.886], [-0.031, 2.979, -8.744], [3.178, 8.388, -8.672], [1.447, 8.786, -8.048], [1.53, 2.966, -7.79], [-1.613, 8.76, -7.738], [-1.488, 2.958, -7.621], [3.04, 5.833, -7.119], [0.024, 5.828, -7.106], [-3.027, 5.788, -7.071], [6.056, 5.747, -7.051], [-4.562, 4.579, -7.139], [1.547, 4.611, -7.028], [-1.501, 4.624, -6.955], [4.524, 4.574, -6.953], [1.484, 7.198, -6.964], [-4.55, 7.158, -6.91], [-1.546, 7.16, -6.849], [4.599, 7.12, -6.814], [-3.064, 5.956, -5.07], [0.037, 0.143, -5.065], [0.013, 5.968, -5.07], [3.016, 5.973, -5.073], [-3.038, 8.578, -4.931], [0.0, 2.77, -4.931], [0.0, 8.578, -4.931], [3.038, 8.578, -4.931], [-1.519, 7.369, -4.864], [1.519, 1.561, -4.864], [1.519, 7.369, -4.864], [-1.519, 1.561, -4.864], [-3.038, 4.38, -4.054], [0.0, 10.188, -4.054], [0.0, 4.38, -4.054], [3.038, 4.38, -4.054], [-1.519, 4.423, -3.02], [-4.557, 4.423, -3.02], [1.519, 4.423, -3.02], [4.557, 4.423, -3.02], [-1.519, 7.234, -2.931], [-4.557, 7.234, -2.931], [1.519, 7.234, -2.931], [4.557, 7.234, -2.931], [0.0, 7.276, -1.897], [-3.038, 7.276, -1.897], [3.038, 7.276, -1.897], [0.0, 1.469, -1.897], [-1.519, 4.288, -1.087], [1.519, 10.096, -1.087], [1.519, 4.288, -1.087], [-1.519, 10.096, -1.087], [0.0, 3.079, -1.02], [-3.038, 3.079, -1.02], [3.038, 3.079, -1.02], [0.0, 8.886, -1.02], [0.0, 5.69, -0.913], [-3.038, 5.69, -0.913], [3.038, 5.69, -0.913], [0.0, 11.498, -0.913], [-1.519, 4.504, 0.913], [-4.557, 4.504, 0.913], [1.519, 4.504, 0.913], [4.557, 4.504, 0.913], [-1.519, 7.116, 1.02], [-4.557, 7.116, 1.02], [1.519, 7.116, 1.02], [4.557, 7.116, 1.02], [0.0, 5.907, 1.087], [-3.038, 5.907, 1.087], [3.038, 5.907, 1.087], [0.0, 0.099, 1.087], [-1.519, 2.918, 1.897], [1.519, 8.726, 1.897], [1.519, 2.918, 1.897], [-1.519, 8.726, 1.897], [0.0, 2.961, 2.931], [-3.038, 2.961, 2.931], [3.038, 2.961, 2.931], [0.0, 8.769, 2.931], [0.0, 5.772, 3.02], [-3.038, 5.772, 3.02], [3.038, 5.772, 3.02], [0.0, 11.58, 3.02], [1.519, 5.814, 4.054], [-1.519, 5.814, 4.054], [4.557, 5.814, 4.054], [-4.557, 5.814, 4.054], [0.0, 2.826, 4.864], [3.038, 8.634, 4.864], [-3.038, 8.634, 4.864], [0.0, 8.634, 4.864], [1.519, 1.616, 4.931], [-1.519, 1.616, 4.931], [-1.519, 7.424, 4.931], [1.519, 7.424, 4.931], [1.504, 4.226, 5.056], [-1.519, 4.226, 5.064], [-1.518, 10.042, 5.061], [1.519, 10.031, 5.065], [3.015, 3.048, 6.877], [0.01, 8.847, 6.866], [-0.034, 3.041, 6.902], [-3.027, 3.039, 6.922], [-3.045, 5.593, 6.946], [0.003, 5.67, 6.945], [3.027, 5.614, 6.982], [0.038, 11.465, 7.001], [4.602, 4.463, 7.021], [1.492, 4.428, 7.035], [-1.496, 4.444, 7.086], [-4.55, 4.407, 7.091], [-3.218, 7.217, 7.723], [3.004, 7.231, 7.786], [-0.125, 7.265, 7.803], [-0.003, 1.469, 7.891], [1.45, 7.339, 8.806], [-1.7, 7.349, 8.809], [4.494, 7.137, 8.896], [-4.59, 7.226, 8.92], [-1.315, 10.084, 8.943], [1.529, 4.245, 8.992], [-1.369, 4.545, 9.062], [-4.469, 4.311, 9.159], [3.158, 3.893, 9.742], [0.084, 10.791, 10.106], [-2.901, 4.316, 10.191], [0.155, 4.364, 10.291], [-1.997, 6.685, 10.538], [1.244, 7.682, 10.597], [-0.133, 6.369, 10.74], [-1.682, 2.924, 10.831], [4.268, 6.934, 10.833], [3.295, 5.354, 10.875], [-2.811, 8.352, 11.062], [0.014, 9.15, 11.141], [-0.122, 0.576, 12.459], [-2.783, 5.312, 12.508], [-3.967, 7.636, 12.582], [-1.404, 8.725, 12.648], [0.939, 4.048, 12.667], [-1.445, 3.007, 12.689], [2.325, 7.538, 12.711], [1.031, 9.851, 12.695], [-0.147, 6.315, 12.712], [3.325, 5.214, 12.733], [-2.028, 6.98, 14.516], [-0.8, 10.472, 14.505], [0.396, 8.135, 14.52], [0.374, 2.297, 14.529], [-3.233, 3.516, 14.542], [2.823, 3.465, 14.539], [1.611, 5.809, 14.58], [4.08, 6.971, 14.573], [-4.455, 5.824, 14.575], [-0.843, 4.667, 14.587], [-3.855, 7.553, 16.508], [1.02, 9.888, 16.501], [-0.229, 6.407, 16.492], [-1.423, 2.899, 16.508], [3.452, 5.23, 16.491], [-1.419, 8.734, 16.476], [-2.639, 5.251, 16.487], [2.235, 7.564, 16.482], [0.987, 4.058, 16.482], [-0.204, 0.571, 16.489], [-2.027, 6.99, 18.421], [-3.243, 3.497, 18.429], [1.612, 5.815, 18.413], [0.391, 2.323, 18.426], [-0.817, 10.459, 18.429], [2.824, 3.493, 18.407], [-4.463, 5.816, 18.421], [0.402, 8.142, 18.408], [-0.825, 4.655, 18.419], [4.05, 6.974, 18.425], [-3.858, 7.547, 20.246], [1.016, 9.885, 20.259], [-0.182, 6.394, 20.258], [-1.415, 2.915, 20.309], [3.414, 5.237, 20.26], [-1.422, 8.726, 20.374], [-2.652, 5.252, 20.377], [2.228, 7.555, 20.351], [0.996, 4.068, 20.352], [-0.194, 0.583, 20.392]]}, "structure_relaxed_in_r2scan": {"lattice_angstrom": [[6.077, 5.808, 0.0], [-6.077, 5.808, 0.0], [2.123, -3.132, 36.915]], "species": ["Ir", "Ir", "Ir", "Ir", "Ir", "Ir", "Ir", "Ir", "Ir", "Ir", "V", "V", "V", "V", "V", "Ir", "Ir", "O", "O", "O", "O", "O", "O", "O", "Ga", "Ga", "Ga", "Ga", "Ga", "Ga", "Ga", "Ga", "O", "O", "O", "O", "O", "O", "O", "O", "O", "Ga", "Ga", "Ga", "Ga", "Ga", "Ga", "Ga", "Ga", "O", "O", "O", "O", "O", "O", "O", "O", "O", "O", "O", "O", "O", "O", "O", "O", "Ga", "Ga", "Ga", "Ga", "Ga", "Ga", "Ga", "Ga", "O", "O", "O", "O", "O", "O", "O", "O", "Ga", "Ga", "Ga", "Ga", "Ga", "Ga", "Ga", "Ga", "O", "O", "O", "O", "O", "O", "O", "O", "O", "O", "O", "O", "O", "O", "O", "O", "Ga", "Ga", "Ga", "Ga", "Ga", "Ga", "Ga", "Ga", "O", "O", "O", "O", "O", "O", "O", "O", "Ga", "Ga", "Ga", "Ga", "Ga", "Ga", "Ga", "Ga", "O", "O", "O", "O", "O", "O", "O", "O", "O", "O", "O", "O", "O", "O", "O", "O", "Ga", "Ga", "Ga", "Ga", "Ga", "Ga", "Ga", "Ga", "O", "O", "O", "O", "O", "O", "O", "O", "Ga", "Ga", "Ga", "Ga", "Ga", "Ga", "O", "O", "V", "O", "O", "O", "Ir", "Ir", "V", "Ir", "Ir", "V", "Ir", "V", "V", "V", "Ir", "Ir", "Ir", "Ir", "Ir", "Ir", "Ir", "Ir", "Ir", "Ir", "V", "V", "V", "V", "V", "Ir", "Ir", "Ir", "Ir", "Ir", "Ir", "Ir", "Ir", "Ir", "Ir", "Ir", "Ir", "Ir", "Ir", "Ir", "V", "V", "V", "V", "V", "Ir", "Ir", "Ir", "Ir", "Ir"], "cartesian_positions_angstrom": [[-2.927, 7.849, -14.711], [4.357, 5.467, -14.664], [0.691, 6.608, -14.65], [-4.168, 4.254, -14.645], [0.72, 0.844, -14.618], [1.933, 4.327, -14.637], [-0.504, 8.917, -14.621], [-1.729, 5.474, -14.595], [3.155, 7.785, -14.56], [-0.51, 3.141, -14.54], [-3.532, 6.068, -13.062], [0.166, 4.876, -13.02], [-1.164, 1.409, -12.988], [1.383, 8.104, -12.974], [3.718, 3.908, -12.893], [0.015, 10.632, -12.662], [-1.435, 7.349, -12.4], [-4.261, 5.376, -11.661], [0.74, 4.593, -11.322], [3.168, 4.377, -11.268], [1.847, 7.449, -11.233], [-1.48, 1.662, -11.128], [-1.656, 4.112, -10.788], [1.347, 1.86, -10.716], [-0.034, 8.89, -10.751], [-2.99, 8.281, -10.69], [-0.099, 3.014, -10.558], [-2.997, 2.922, -10.445], [4.667, 5.642, -10.376], [-1.419, 5.929, -10.286], [1.62, 5.808, -10.166], [-4.554, 5.821, -9.862], [1.55, 9.673, -9.89], [3.149, 5.802, -9.158], [0.087, 5.877, -9.1], [-2.91, 6.018, -9.036], [-0.107, 0.09, -9.009], [-0.255, 8.528, -8.879], [3.018, 2.97, -8.864], [-0.033, 2.99, -8.711], [3.168, 8.383, -8.634], [1.438, 8.8, -8.04], [1.531, 2.971, -7.784], [-1.616, 8.765, -7.727], [-1.49, 2.962, -7.61], [3.04, 5.836, -7.139], [0.032, 5.828, -7.118], [-3.025, 5.787, -7.073], [6.056, 5.748, -7.053], [-4.562, 4.573, -7.084], [1.552, 4.609, -6.992], [-1.497, 4.626, -6.924], [4.522, 4.576, -6.925], [1.484, 7.197, -6.93], [-4.548, 7.166, -6.878], [-1.543, 7.162, -6.826], [4.597, 7.12, -6.794], [-3.061, 5.964, -5.041], [0.032, 0.151, -5.037], [0.012, 5.975, -5.039], [3.02, 5.981, -5.039], [-3.038, 8.578, -4.931], [0.0, 2.77, -4.931], [0.0, 8.578, -4.931], [3.038, 8.578, -4.931], [-1.519, 7.369, -4.864], [1.519, 1.561, -4.864], [1.519, 7.369, -4.864], [-1.519, 1.561, -4.864], [-3.038, 4.38, -4.054], [0.0, 10.188, -4.054], [0.0, 4.38, -4.054], [3.038, 4.38, -4.054], [-1.519, 4.423, -3.02], [-4.557, 4.423, -3.02], [1.519, 4.423, -3.02], [4.557, 4.423, -3.02], [-1.519, 7.234, -2.931], [-4.557, 7.234, -2.931], [1.519, 7.234, -2.931], [4.557, 7.234, -2.931], [0.0, 7.276, -1.897], [-3.038, 7.276, -1.897], [3.038, 7.276, -1.897], [0.0, 1.469, -1.897], [-1.519, 4.288, -1.087], [1.519, 10.096, -1.087], [1.519, 4.288, -1.087], [-1.519, 10.096, -1.087], [0.0, 3.079, -1.02], [-3.038, 3.079, -1.02], [3.038, 3.079, -1.02], [0.0, 8.886, -1.02], [0.0, 5.69, -0.913], [-3.038, 5.69, -0.913], [3.038, 5.69, -0.913], [0.0, 11.498, -0.913], [-1.519, 4.504, 0.913], [-4.557, 4.504, 0.913], [1.519, 4.504, 0.913], [4.557, 4.504, 0.913], [-1.519, 7.116, 1.02], [-4.557, 7.116, 1.02], [1.519, 7.116, 1.02], [4.557, 7.116, 1.02], [0.0, 5.907, 1.087], [-3.038, 5.907, 1.087], [3.038, 5.907, 1.087], [0.0, 0.099, 1.087], [-1.519, 2.918, 1.897], [1.519, 8.726, 1.897], [1.519, 2.918, 1.897], [-1.519, 8.726, 1.897], [0.0, 2.961, 2.931], [-3.038, 2.961, 2.931], [3.038, 2.961, 2.931], [0.0, 8.769, 2.931], [0.0, 5.772, 3.02], [-3.038, 5.772, 3.02], [3.038, 5.772, 3.02], [0.0, 11.58, 3.02], [1.519, 5.814, 4.054], [-1.519, 5.814, 4.054], [4.557, 5.814, 4.054], [-4.557, 5.814, 4.054], [0.0, 2.826, 4.864], [3.038, 8.634, 4.864], [-3.038, 8.634, 4.864], [0.0, 8.634, 4.864], [1.519, 1.616, 4.931], [-1.519, 1.616, 4.931], [-1.519, 7.424, 4.931], [1.519, 7.424, 4.931], [1.505, 4.221, 5.032], [-1.519, 4.221, 5.037], [-1.52, 10.036, 5.035], [1.516, 10.025, 5.039], [3.018, 3.046, 6.849], [0.007, 8.844, 6.849], [-0.041, 3.041, 6.874], [-3.027, 3.036, 6.895], [-3.044, 5.599, 6.906], [0.0, 5.672, 6.92], [3.028, 5.619, 6.939], [0.034, 11.461, 6.968], [4.6, 4.46, 7.021], [1.492, 4.434, 7.032], [-1.499, 4.448, 7.09], [-4.546, 4.409, 7.101], [-3.217, 7.212, 7.72], [3.0, 7.225, 7.78], [-0.127, 7.259, 7.806], [-0.028, 1.465, 7.876], [1.452, 7.346, 8.787], [-1.7, 7.33, 8.795], [4.48, 7.127, 8.882], [-4.609, 7.225, 8.877], [-1.321, 10.088, 8.924], [1.534, 4.255, 8.96], [-1.372, 4.528, 9.036], [-4.442, 4.33, 9.126], [3.153, 3.898, 9.733], [0.1, 10.805, 10.095], [-2.884, 4.329, 10.208], [0.171, 4.37, 10.287], [-1.981, 6.713, 10.571], [1.242, 7.695, 10.593], [-0.115, 6.374, 10.71], [-1.627, 2.924, 10.815], [4.262, 6.943, 10.856], [3.289, 5.361, 10.847], [-2.884, 8.334, 11.006], [0.054, 9.163, 11.106], [-0.166, 0.592, 12.463], [-2.722, 5.298, 12.518], [-3.982, 7.643, 12.581], [-1.403, 8.731, 12.632], [0.951, 4.067, 12.677], [-1.435, 3.034, 12.697], [2.344, 7.532, 12.698], [1.005, 9.845, 12.716], [-0.142, 6.322, 12.71], [3.3, 5.211, 12.713], [-2.03, 6.987, 14.512], [-0.8, 10.48, 14.505], [0.395, 8.14, 14.504], [0.36, 2.312, 14.514], [-3.247, 3.52, 14.518], [2.827, 3.476, 14.51], [1.603, 5.814, 14.559], [4.073, 6.976, 14.584], [-4.456, 5.834, 14.532], [-0.84, 4.673, 14.58], [-3.853, 7.565, 16.493], [1.002, 9.898, 16.487], [-0.24, 6.411, 16.497], [-1.432, 2.898, 16.506], [3.439, 5.237, 16.51], [-1.426, 8.734, 16.466], [-2.638, 5.246, 16.479], [2.23, 7.568, 16.476], [0.988, 4.076, 16.479], [-0.188, 0.586, 16.476], [-2.026, 6.995, 18.405], [-3.24, 3.5, 18.424], [1.618, 5.818, 18.408], [0.391, 2.33, 18.407], [-0.813, 10.461, 18.401], [2.818, 3.492, 18.402], [-4.461, 5.822, 18.415], [0.404, 8.145, 18.397], [-0.822, 4.664, 18.396], [4.052, 6.979, 18.406], [-3.872, 7.551, 20.269], [1.011, 9.893, 20.26], [-0.189, 6.404, 20.289], [-1.424, 2.924, 20.339], [3.411, 5.252, 20.283], [-1.418, 8.733, 20.363], [-2.646, 5.244, 20.368], [2.229, 7.554, 20.348], [1.014, 4.076, 20.343], [-0.188, 0.592, 20.384]]}}], "notes_on_the_results": {"notes": ["the search could add or remove atoms at the chemical potentials given, as if from a reservoir, and the interface energy includes what that gained; had the two crystals been their only source, with pure elements left over, the same cells would give 3.39 J/m², or less if those elements reacted in turn", "the valence edge is the highest level on the k-mesh, without spin–orbit coupling, so the gap and the hole barrier may be a little over this method's converged values"]}, "run_times": ["structure search with the learned potential PET-MAD (223 atoms): 1,455 s on 16 vCPUs (AMD EPYC).", "r²SCAN relaxation (223 atoms): 431 s on 16 vCPUs (AMD EPYC).", "r²SCAN single point (223 atoms): 464 s on 60 vCPUs (AMD EPYC)."]}